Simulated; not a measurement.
{"formula": "LuMn6Ge6", "space_group": "P6/mmm", "property": "Bader charges", "method": {"name": "r²SCAN, with Bader's analysis of the density", "program": "our DFT code", "known_error": "In our tests on over 100 crystals, our DFT code's and VASP's mean charges of an element differed by 0.01 e in the median, and by about 0.3 e at most, in perchlorates, where our DFT code's match a calculation with all the electrons."}, "notes": ["Sites are numbered by element in the order of the structure's list, and are given only where an element's atoms differ by 0.05 e or more.", "A Bader charge is not an oxidation state: in a salt it's usually smaller, and in an alloy it also counts how the atoms share the space.", "Our own script averages the atoms' charges, and gives any maximum of the density on a bond between two like atoms of a non-metal or metalloid to those atoms.", "Electrons between the atoms, as in an electride, count as an atom's unless the density has a maximum there.", "The remaining notes are on the crystal's structure and ground state.", "r²SCAN can give a metal moments that are too large, or that the real one lacks, and can choose the wrong order."], "values": {"mean_charges_e": {"Lu": 1.6, "Mn": 0.26, "Ge": -0.52}, "charges_of_unlike_sites_e": {"Ge1": -0.83, "Ge2": -0.29, "Ge3": -0.46}, "mean_basin_volumes_Å3": {"Lu": 13.7, "Mn": 11.6, "Ge": 17.2}}, "structure": {"cell": {"a": 5.153, "c": 8.113}, "sites": [["Lu", "1a", 0, 0, 0], ["Mn", "6i", 0.5, 0, 0.2507], ["Ge", "2c", "1/3", "2/3", 0], ["Ge", "2d", "1/3", "2/3", 0.5], ["Ge", "2e", 0, 0, 0.3425]], "relaxed_in": "r²SCAN", "starting_structure": "a measured one from the Crystallography Open Database"}, "ground_state": {"method": "r²SCAN", "program": "our DFT code", "energy_above_hull_meV_per_atom": 2, "magnetic_order": "antiferromagnetic"}, "run_times": {"this_property": ["Our DFT code, r²SCAN single point with Bader charges (26 atoms, 300 k-points, spin-polarised): 48 s on 16 vCPUs (AMD EPYC)."]}}